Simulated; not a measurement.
{"material": "amorphous Sb₃₅In₁₇Se₄₈", "family": "infrared chalcogenide glasses", "design": {"base": "Se", "second": "In", "second_percent": 17, "third": "Sb", "third_percent": 35, "fourth": null, "fourth_percent": 0}, "nominal_atomic_percent": {"In": 17.0, "Sb": 35.0, "Se": 48.0}, "method": "A learned potential (a NEP) cooled 6 melts of about 100 atoms (starting temperature 1200 K) at 0.7 to 6.3 K/ps, under 0.3 GPa, and another, PET-MAD, annealed them. r²SCAN+rVV10 then relaxed each glass's atoms and volume at 0 K. The melts were cooled under a load, which was chosen to bring six trial glasses near their measured densities. So fast a quench leaves more disorder than a real glass has, and the composition may really crystallise or unmix. VASP then calculated the cells in r²SCAN+rVV10 at one k-point, without spin. A cell counts as relaxed if no force is over 0.15 eV/Å. A learned potential proposes how the ions follow a strain or a field, and directions in which it slides are pinned. That can leave one cell's modulus a fifth too high. The moduli are Voigt's averages, an upper bound. Neighbours are counted within 0.4 Å of the sum of their covalent radii but not across four-membered rings, and their means are over the atoms. The mean bond length averages each kind of bond's median. The formation energy is from the elements' crystals and molecules, whose runs had their own cutoff and k-meshes, with no correction. The electrons' responses are plain r²SCAN's. The spectrum is of independent electrons on a finer mesh, with the empty bands raised by HSE06's shift. Tauc's line is fitted where α is 100,000 to 400,000 per cm. The index is at 1550 nm, from that spectrum alone. The index leaves out the defects' absorption, below the Tauc gap or under 0.25 eV in r²SCAN. A nearly gapless cell's index can be a fifth from the others'.", "check_against_measurements": {"summary": "Against measurements on chalcogenide films and glasses, this method's mean error, and its root-mean-square error in a change, were: density 3% low and 4% (32 cases, and 1 with no value); Young's modulus 14% low and 20% (32 cases); index 7% high and 11% (18 cases); dielectric constant κ 4% high and 24% (8 cases, and 2 with no value); Tauc gap 22% low and 29% (27 cases). Over amorphous materials of all sorts, they were 1% high and 2% for 50 bond lengths, and 1% high and 13% for 53 coordination numbers. Between like materials the Tauc gap did no better than predicting no change. There were too few cases to judge dielectric constant κ. No formation energy or thermal conductivity was compared.", "properties": {"density": {"bar": "met", "least_change_taken_as_resolved": "10%"}, "Young's modulus": {"bar": "missed, with an error in a change of 20%, against a bar of 13% and 44% for predicting no change", "least_change_taken_as_resolved": "22%"}, "refractive index": {"bar": "missed, with an error in a change of 11%, against a bar of 3.5% and 22% for predicting no change", "least_change_taken_as_resolved": "13%"}, "mean bond length": {"bar": "missed, with an error in a change of 2.7% among films, against a bar of 2% and 22% for predicting no change", "least_change_taken_as_resolved": "4%"}, "mean coordination number": {"bar": "missed, with an error in a change of 13% (15% among films), against a bar of 10% and 69% for predicting no change", "least_change_taken_as_resolved": "17%"}}, "failed": {"Tauc gap, between like materials": "an error in a change of 29%, against a bar of 9% and 24% for predicting no change"}}, "caution": "Some of these results are doubtful; see the notes after them.", "density_g_per_cm3": {"mean": 5.582, "standard_error": 0.014, "cells": 5}, "youngs_modulus_gpa": null, "refractive_index": null, "static_dielectric_constant": {"mean": 28.386, "standard_error": 1.779, "cells": 2}, "tauc_gap_ev": {"mean": 0.733, "standard_error": 0.121, "cells": 4}, "mean_coordination": {"mean": 3.112, "standard_error": 0.02, "cells": 5}, "mean_bond_length_angstrom": {"mean": 2.728, "standard_error": 0.007, "cells": 5}, "formation_energy_ev_per_atom": {"mean": -0.263, "standard_error": 0.006, "cells": 5}, "reuss_lower_bound_on_youngs_modulus_gpa": null, "neighbours": {"In": {"In": {"number": 0.071, "median_distance_angstrom": 2.961}, "Sb": {"number": 0.435, "median_distance_angstrom": 2.895}, "Se": {"number": 3.906, "median_distance_angstrom": 2.697}}, "Sb": {"In": {"number": 0.211, "median_distance_angstrom": 2.895}, "Sb": {"number": 1.417, "median_distance_angstrom": 2.923}, "Se": {"number": 1.611, "median_distance_angstrom": 2.655}}, "Se": {"In": {"number": 1.383, "median_distance_angstrom": 2.697}, "Sb": {"number": 1.175, "median_distance_angstrom": 2.655}}}, "spectrum": {"note": "Near and below the gap it includes the defect states that so fast a quench leaves. There one cell's transition can dominate, and so coarse a mesh can exaggerate it.", "photon_energy_ev": [0.2, 0.7, 1.2, 1.7, 2.2, 2.7, 3.2, 3.7], "epsilon_2": [0.0, 4.306, 5.67, 8.308, 11.559, 13.927, 14.506, 14.291]}, "each_cells_hse06_gap_between_levels_at_gamma_ev": [1.1, 0.758, 0.992, 0.534], "hse06_shift_of_the_spectrum_ev": 0.3, "each_cells_refractive_index": [3.738, null, 3.907, null], "notes_on_the_results": {"why_null": "Values of refractive_index and each_cells_refractive_index that aren't known to be sound are left out. Values of youngs_modulus_gpa and reuss_lower_bound_on_youngs_modulus_gpa that aren't known to be sound are left out.", "remarks": ["4 of the 6 melts showed Bragg peaks at first, and ended amorphous only when cooled again, faster.", "1 of the 6 melts ended with crystallites or stacked layers, and is left out.", "Cell 2 gave no response to a field. Its gap in r²SCAN is under 0.25 eV on the spectrum's finer mesh, which is too narrow for a finite field, and its response is left out.", "Cell 4 gave no response to a field. Its gap in r²SCAN is under 0.25 eV on the spectrum's finer mesh, which is too narrow for a finite field, and its response is left out.", "HSE06's highest filled and lowest empty levels at Γ may be a defect's.", "HSE06's shift is how much further apart it puts the six levels on each side of the gap, on average, than r²SCAN does.", "Tauc's line is fitted to the cells' mean r²SCAN spectrum of independent electrons, raised by HSE06's shift, where α is 100,000 to 400,000 cm⁻¹.", "The cells that have a spectrum have a mean density of 5.583 g/cm³."]}, "run_times": ["melt and quench on a learned NEP in LAMMPS, and an anneal on PET-MAD-S 1.6, 6 runs (100 atoms): 1,117 to 1,815 s each on 4 vCPUs (AMD EPYC).", "r²SCAN+rVV10 relaxation in VASP, 5 runs (100 atoms): 580 to 1,301 s each on 16 vCPUs (AMD EPYC, Intel Xeon).", "r²SCAN response to a field in VASP, 4 runs (100 atoms): 2,221 to 3,414 s each on 16 vCPUs (AMD EPYC).", "r²SCAN+rVV10 force constants in VASP, 4 runs (100 atoms): 540 to 851 s each on 16 vCPUs (AMD EPYC, Intel Xeon).", "r²SCAN+rVV10 elastic constants in VASP, 5 runs (100 atoms): 546 to 1,271 s each on 16 vCPUs (AMD EPYC, Intel Xeon).", "HSE06 levels in VASP, 4 runs (100 atoms): 165 to 295 s each on 16 vCPUs (AMD EPYC, Intel Xeon).", "r²SCAN optical spectrum in VASP, 4 runs (100 atoms): 339 to 803 s each on 16 vCPUs (AMD EPYC, Intel Xeon)."]}